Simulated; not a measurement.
{"formula": "Au4SnP10", "space_group": "R3m", "property": "Mössbauer parameters", "of": {"nucleus": "119Sn"}, "method": {"name": "r²SCAN", "program": "dft", "known_error": "In our tests its isomer shifts missed 27 measured ones by 0.12 mm/s on average, and its splittings were typically a quarter off, and too large for tin(II)."}, "notes": ["The parameters are for atoms at rest. Velocities are for the γ ray of 23.87 keV. The splitting has the sign of eQVzz, for the excited level's tabulated quadrupole moment Q of −132 mb (Stone, IAEA, INDC(NDS)-0833, 2021).", "The isomer shift is against CaSnO₃ or SnO₂, from the density at the nucleus by a straight line that is fitted to the measured shifts of 27 sites. How well it ranks similar crystals hasn't been tested.", "Spin–orbit coupling is left out, which can move the gradients at and beside Au and Sn. In our tests it moved some heavy elements' by next to nothing, and Bi's in Bi₂Se₃ by over half."], "structure": {"cell": {"a": 7.433, "c": 18.408}, "sites": [["Au", "3a", 0, 0, 0], ["Au", "9b", 0.143, 0.857, 0.4637], ["Sn", "3a", 0, 0, 0.58], ["P", "3a", 0, 0, 0.1301], ["P", "9b", 0.1575, 0.8425, 0.3315], ["P", "9b", 0.1734, 0.8266, 0.8351], ["P", "9b", 0.1739, 0.8261, 0.9541]], "relaxed_in": "r²SCAN", "starting_structure": "a calculated one, made by putting other elements into a structure from the Materials Project or the Crystallography Open Database and relaxing it with the learned potential PET-OMat"}, "values": {"sites": {"Sn": {"isomer_shift_mm_per_s": 2.1, "quadrupole_splitting_mm_per_s": 0.71, "Vzz_1e21_V_per_m2": -8.57, "asymmetry": 0, "Vzz_axis": "along c"}}}, "ground_state": {"method": "r²SCAN", "program": "dft", "energy_above_hull_meV_per_atom": 1, "magnetic_order": "none"}, "notes_on_the_results": {"notes": ["By Löwdin's projections, Sn's valence shell holds 1.56 s and 2.39 p electrons, of which the p orbital along the axis of Vzz holds 0.89 electrons, and the two across it 0.75 each on average. These counts move charge from anions to cations, so they compare only between sites with like neighbours, and to about 0.03 electron. In our tests an imbalance of under 0.2 electron followed the gradient poorly. In a few test crystals an s electron was worth about +3.6 mm/s of shift, and a p electron −0.4."]}, "run_times": {"this_property": ["r²SCAN single point with electric field gradients, 2 runs (15 atoms): 11 s (7×7×7 k-mesh) and 17 s (9×9×9 k-mesh) on 16 vCPUs (AMD EPYC).", "r²SCAN single point (15 atoms, 7×7×7 k-mesh): 17 s on 16 vCPUs (AMD EPYC).", "Together these used 12 vCPU-minutes."]}}